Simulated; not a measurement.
{"title": "Sb dissolved in RhAl", "series": ["Guests in RhAl, on the Al site", "Guests in RhAl, on the Rh site", "Sb in intermetallic compounds, on a host atom's site"], "method": "Plane-wave PAW DFT in our DFT code, in a neutral periodic cell of the ideal crystal, of fixed size, at 0 K, with no zero-point energy or spin–orbit coupling. The learned potential PET-OMat-S 1.0 proposed starting structures, and gives none of the values. r²SCAN relaxed them with quicker settings: a 2×2×2 k-mesh, a smearing of 0.2 eV, coarser grids, larger cores for a host's late metals, and plane waves that fade out around 390 eV. r²SCAN's energies are single points at those structures, on a 8×8×8 mesh (interpolated from a coarser one) with that cutoff at 450 eV and a search for lower electronic and magnetic states, and are extrapolated from a smearing of 0.1 eV to none. PBEsol, RPBE and optB86b-vdW gave single points on the coarse mesh, with spin only where r²SCAN has moments and with those structures stretched to each one's own lattice, and take r²SCAN's correction for the mesh.", "definitions": "A solution energy is that of putting one guest atom in the crystal, and is positive where that costs energy. The guest comes from rhombohedral Sb. A removed host atom goes to a reservoir at either of two limits. Each is where the host meets that pure element (face-centred cubic Rh; face-centred cubic Al) or, if that comes first, where the other element's vacancies cost nothing. Each method has its own limits, which are named as in r²SCAN. These are outer bounds, which ignore antisites, the host's other compounds and any that the guest would form. A relaxation volume is by how much the defect would swell a free crystal, from the cell's pressure. The strain energy is roughly what that swelling would take off the solution energy, and hasn't been taken off. A route's highest saddle includes the making of any vacancy, and so is its activation energy in equilibrium, along its easiest direction. Routes and sites that aren't listed aren't compared, and may be lower.", "known_errors": "These solution energies haven't been checked against measurements. In compounds, activation energies were on average 51% off the measured ones, and 9 of 10 were too high. That misses our mark for the values. In tests, a final mesh 1.6 times as dense moved 9 solution energies by 0.03 eV on average (0.9% of their size, and 0.06 eV at most). Cells of twice the size moved 15 solution energies by 0.05 eV on average (1.4% of their size, and 0.19 eV at most). VASP in our DFT code's place moved 9 solution energies by 0.01 eV on average (0.3% of their size, and 0.03 eV at most).", "doubts": ["Some of these results are doubtful; see the notes after them."], "host": {"name": "RhAl", "structure": "CsCl type", "space_group": "Pm-3m (221)", "r²SCAN lattice constants, Å": [2.979, 2.979, 2.979], "r²SCAN bulk modulus, GPa": 213, "supercell": "108 sites, at least 12.64 Å from their images", "formation energy, eV per atom": {"r²SCAN": -1.16, "PBEsol": -1.09, "RPBE": -1.06, "optB86b-vdW": -1.07}, "r²SCAN mean Bader charges, e": {"Rh": -2.15, "Al": 2.15}, "r²SCAN chemical potentials, in eV from the pure elements'": {"Rh-rich (where Al vacancies cost nothing)": {"Rh": -0.2, "Al": -2.13}, "Al-rich (where Rh vacancies cost nothing)": {"Rh": -1.98, "Al": -0.34}}}, "sites": {"on the Rh site": {"solution energy, eV": {"against pure Rh": {"r²SCAN": 5.71, "PBEsol": 5.19, "RPBE": 5.11, "optB86b-vdW": 5.26}, "Rh-rich (where Al vacancies cost nothing)": {"r²SCAN": 5.51, "PBEsol": 5.19, "RPBE": 4.88, "optB86b-vdW": 5.14}, "Al-rich (where Rh vacancies cost nothing)": {"r²SCAN": 3.73, "PBEsol": 3.25, "RPBE": 3.29, "optB86b-vdW": 3.41}}, "agreement": "r²SCAN, PBEsol, RPBE and optB86b-vdW put its value against pure Rh from 5.11 to 5.71 eV, a spread of 11% of r²SCAN's value.", "in r²SCAN": {"guest's nearest atoms' distances, Å": {"Al": [2.72, 2.72, 2.72, 2.72, 2.72, 2.72, 2.73, 2.73], "Rh": [2.98, 2.98, 2.99, 2.99, 2.99, 2.99]}, "guest's Bader charge, e": -0.99, "guest's Bader volume, Å³": 22.3, "guest's moment, μB": 0.0, "relaxation volume, Å³": 13.5, "those distances in the perfect crystal, Å": {"Al": [2.58, 2.58, 2.58, 2.58, 2.58, 2.58, 2.58, 2.58], "Rh": [2.98, 2.98, 2.98, 2.98, 2.98, 2.98]}, "guest's distance from the site, Å": 0.01, "largest move of a host atom, Å": 0.15, "strain energy of the fixed cell, eV": 0.09, "atoms around the guest (x y z from it, Å)": "Al -1.57 -1.57 1.58; Al -1.57 -1.57 -1.58; Al 1.57 -1.57 1.57; Al 1.58 -1.57 -1.57; Al -1.57 1.58 1.57; Al -1.57 1.58 -1.57; Al 1.57 1.58 1.57; Al 1.57 1.58 -1.57; Rh 0.00 -2.98 0.00; Rh -2.98 0.01 0.00; Rh 2.99 0.01 0.00; Rh 0.00 0.01 2.99; Rh 0.00 0.00 -2.99; Rh 0.00 2.99 0.00"}}, "on the Al site": {"solution energy, eV": {"against pure Al": {"r²SCAN": 3.43, "PBEsol": 3.08, "RPBE": 3.16, "optB86b-vdW": 3.26}, "Rh-rich (where Al vacancies cost nothing)": {"r²SCAN": 1.3, "PBEsol": 0.91, "RPBE": 1.27, "optB86b-vdW": 1.23}, "Al-rich (where Rh vacancies cost nothing)": {"r²SCAN": 3.08, "PBEsol": 2.84, "RPBE": 2.86, "optB86b-vdW": 2.97}}, "agreement": "r²SCAN, PBEsol, RPBE and optB86b-vdW put its value against pure Al from 3.08 to 3.43 eV, a spread of 10% of r²SCAN's value.", "in r²SCAN": {"guest's nearest atoms' distances, Å": {"Rh": [2.61, 2.61, 2.61, 2.61, 2.61, 2.61, 2.61, 2.61], "Al": [3.04, 3.04, 3.04, 3.04, 3.04, 3.04]}, "guest's Bader charge, e": 0.53, "guest's Bader volume, Å³": 15.1, "guest's moment, μB": 0.0, "relaxation volume, Å³": 9.0, "those distances in the perfect crystal, Å": {"Rh": [2.58, 2.58, 2.58, 2.58, 2.58, 2.58, 2.58, 2.58], "Al": [2.98, 2.98, 2.98, 2.98, 2.98, 2.98]}, "guest's distance from the site, Å": 0.0, "largest move of a host atom, Å": 0.06, "strain energy of the fixed cell, eV": 0.04, "atoms around the guest (x y z from it, Å)": "Rh -1.51 1.51 1.51; Rh 1.51 -1.51 -1.51; Rh -1.51 -1.51 1.51; Rh 1.51 -1.51 1.51; Rh 1.51 1.51 -1.51; Rh -1.51 -1.51 -1.51; Rh -1.51 1.51 -1.51; Rh 1.51 1.51 1.51; Al 3.04 0.00 0.00; Al 0.00 -3.04 0.00; Al 0.00 0.00 3.04; Al 0.00 3.04 0.00; Al -3.04 0.00 0.00; Al 0.00 0.00 -3.04"}}}, "compared": {"Rh-rich (where Al vacancies cost nothing)": {"lowest of these sites": {"r²SCAN": "Al site", "PBEsol": "Al site", "RPBE": "Al site", "optB86b-vdW": "Al site"}, "each route's highest saddle over the guest on its lowest site, or in a pair with a vacancy where that lies lower, eV": {"by Rh vacancies": {"r²SCAN": 9.81, "PBEsol": 9.9, "RPBE": 8.57, "optB86b-vdW": 9.17}, "by Al vacancies": {"r²SCAN": 2.35, "PBEsol": 2.25, "RPBE": 2.05, "optB86b-vdW": 2.08}}, "such a pair's depth under the lowest site, with its vacancy paid for and with no clusters, eV": {"on Al sites": {"r²SCAN": 0.72, "PBEsol": 0.62, "RPBE": 0.63, "optB86b-vdW": 0.65}}, "lowest of these routes": {"r²SCAN": "by Al vacancies", "PBEsol": "by Al vacancies", "RPBE": "by Al vacancies", "optB86b-vdW": "by Al vacancies"}}, "Al-rich (where Rh vacancies cost nothing)": {"lowest of these sites": {"r²SCAN": "Al site", "PBEsol": "Al site", "RPBE": "Al site", "optB86b-vdW": "Al site"}, "each route's highest saddle over the guest on its lowest site, eV": {"by Rh vacancies": {"r²SCAN": 3.74, "PBEsol": 3.47, "RPBE": 3.18, "optB86b-vdW": 3.33}, "by Al vacancies": {"r²SCAN": 3.41, "PBEsol": 3.56, "RPBE": 3.0, "optB86b-vdW": 3.17}}, "lowest of these routes": {"r²SCAN": "by Al vacancies", "PBEsol": "by Rh vacancies", "RPBE": "by Al vacancies", "optB86b-vdW": "by Al vacancies"}}}, "notes_on_the_results": {"doubts": ["In r²SCAN the guest and a vacancy on the Rh sites still attract by 0.30 eV when 5.16 Å apart. If that comes from the cell's size, that site's solution, binding and activation energies are off by up to as much.", "The route by Rh vacancies has doubts, which its own record lists.", "The route by Al vacancies has doubts, which its own record lists."]}, "run_times": ["r²SCAN relaxation of the perfect supercell, in our DFT code (108 atoms): 87 s on 16 vCPUs (AMD EPYC).", "r²SCAN single points at the full cutoff, on the fine mesh with a search for lower electronic states, and on the coarse mesh, in our DFT code, 3 runs (108 atoms): 41 to 45 s each on one H100.", "single points in PBEsol, RPBE, optB86b-vdW, in our DFT code, 3 runs (108 atoms): 9 to 19 s each on one H100.", "relaxations of a reference crystal or molecule in each functional, in our DFT code, 8 runs (1 to 6 atoms): 5 to 57 s each on 8 vCPUs (AMD EPYC).", "a search for single sites' forms with the learned potential PET-OMat-S 1.0, which only proposes structures, 2 runs (108 atoms): 34 to 36 s each on 4 vCPUs (AMD EPYC).", "r²SCAN relaxations of one site, in our DFT code, 2 runs (108 atoms): 41 s each on 8 vCPUs (AMD EPYC 9755)."]}